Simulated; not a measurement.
{"formula": "SrMn3(PO4)3", "space_group": "Imma", "property": "orbital make-up of the electronic states", "method": {"name": "r²SCAN+U (U = 1.7 eV on Mn), with Löwdin's projections of the states", "program": "our DFT code", "known_error": "In our tests on eleven compounds of Cr to Ni, VASP's U, which acts on other orbitals than our DFT code's, gave the d states 1 to 9 points more of the valence edge, in one made the lowest empty state another band's, and moved the d states' centre up by up to 0.4 eV and the anion's p down by up to 0.6 in the five where those were compared, while another choice of orbitals often changes a share by 10 to 60% of itself."}, "notes": ["Our DFT code projects the states on free atoms' orbitals, made orthogonal by Löwdin's method, and our own script averages over energy, so counts and shares are approximate.", "A shell's centre is the mean energy of the middle 80% of its filled states, over all its element's atoms, and its marks are the means around their 10% and 90% points. Its count includes its share of the bonds, so a formally empty shell has one too.", "What a shell has below the lowest energy that is counted, as in the 2s bands of N, O and F, is left out, so its count can be short.", "Energies are from the valence-band top, and states are counted down to −12 eV. A shell may have gaps between its marks, so its centre is a mean and needn't be a level. Weight in a distant band can pull a mark far out, and the centre too.", "The U lowers the filled states of the shell that it acts on and raises the empty ones, so these figures depend on its size.", "The shares of the highest filled and the lowest empty state are means over any states that are degenerate with them. Those within 0.3 eV can differ, since a flatter band nearby can outweigh that state.", "The rest of the states lies in shells that aren't named, such as most elements' outer s, or in no orbital, as between the atoms. Most metals' empty p shells aren't projected on, so their neighbours' counts and shares take in part of that weight.", "The empty d shell of Sr is projected on for the shares, and not for the counts.", "The d shell of Sr is wide enough to take in part of the neighbours' states, so its weight in the filled states can be too high.", "The remaining notes are on the crystal's structure and ground state.", "In our tests on oxides of divalent Mn or Ni, the gap in r²SCAN with a U was mostly too narrow, by up to 1.8 eV.", "r²SCAN+U can choose the wrong magnetic order, or give one to a crystal that really has none."], "caution": "The crystal's structure or ground state is in some doubt; see the notes after the results.", "structure": {"cell": {"a": 10.303, "b": 13.914, "c": 6.633}, "sites": [["Sr", "4e", 0, 0.25, 0.3948], ["Mn", "4a", 0, 0, 0], ["Mn", "8g", 0.25, 0.6323, 0.25], ["P", "4e", 0, 0.25, 0.9087], ["P", "8g", 0.25, 0.0734, 0.25], ["O", "8h", 0, 0.1604, 0.0411], ["O", "8i", 0.1173, 0.25, 0.7614], ["O", "16j", 0.1387, -0.0006, 0.1983], ["O", "16j", 0.2053, 0.1338, 0.4279]], "relaxed_in": "r²SCAN+U (U = 1.7 eV on Mn)", "starting_structure": "a measured one from the Crystallography Open Database"}, "values": {"filled_shells": {"Mn 3d": {"electrons_per_atom": 5.1, "centre_eV": -2.83, "lower_mark_eV": -6.0, "upper_mark_eV": -0.5}, "P 3p": {"electrons_per_atom": 1.0, "centre_eV": -6.31, "lower_mark_eV": -7.4, "upper_mark_eV": -3.5}, "O 2p": {"electrons_per_atom": 5.1, "centre_eV": -4.17, "lower_mark_eV": -7.5, "upper_mark_eV": -1.7}}, "shares_within_0.3_eV_of_the_valence_band_top_percent": {"Mn 3d": 55, "O 2p": 40, "P 3p": 1, "the rest": 4}, "shares_within_0.3_eV_of_the_conduction_band_bottom_percent": {"Mn 3d": 56, "O 2p": 34, "P 3p": 2, "the rest": 7}, "shares_of_the_highest_filled_state_percent": {"Mn 3d": 51, "O 2p": 45, "the rest": 3}, "shares_of_the_lowest_empty_state_percent": {"Mn 3d": 58, "O 2p": 32, "P 3p": 2, "the rest": 8}}, "ground_state": {"method": "r²SCAN+U", "program": "our DFT code", "energy_above_hull_meV_per_atom": 0, "magnetic_order": "antiferromagnetic"}, "notes_on_the_results": {"notes": ["The remaining notes are on the crystal's structure and ground state.", "The electrons with a U may settle in several states, and this is the lowest that a search found in this cell."]}, "run_times": {"this_property": ["Our DFT code, r²SCAN+U single point with density of states, 2 runs (76 atoms, 45 k-points, 216-point k-mesh for the density of states, spin-polarised): 9.5 to 11 min each on 16 vCPUs (AMD EPYC).", "Of these, the runs added for the analysis of the shells (methods run: r²SCAN+U) used 2.5 vCPU-hours.", "Of these, the runs added for the analysis of the band edges (methods run: r²SCAN+U) used 2.9 vCPU-hours.", "A calculation may also rest on runs that weren't added for it."]}}